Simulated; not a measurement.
{"formula": "CeCrZrO6", "space_group": "P4_2nm", "property": "refractive index and optical absorption", "method": {"name": "r²SCAN+U by independent particles, moved to HSE06's gap, without excitons, local fields, phonons or spin–orbit coupling", "program": "dft", "known_error": "We have no test on magnets, and in our tests on 54 other crystals with direct gaps over 1.2 eV, it missed the refractive index measured below the gap by 3% on average."}, "notes": ["The onsets share the error of HSE06's gap. In our tests on 44 magnetic insulators of 3d metals, HSE06 missed the measured gap, mostly an edge of absorption, by 0.7 eV on average, and was usually too wide.", "The remaining notes are on the crystal's structure and ground state.", "r²SCAN+U can choose the wrong magnetic order, or give one to a crystal that really has none."], "caution": "Some of these results are doubtful; see the notes after them.", "values": {"refractive_index_at_long_wavelengths": 2.42, "electronic_permittivity": 5.86, "refractive_index_at_589_nm": 3.0, "refractive_index_at_589_nm_by_polarisation": {"across c": 3.18, "along c": 2.63}, "birefringence_at_long_wavelengths": 0.1, "birefringence_at_589_nm": 0.545, "abbe_number": null, "onset_of_direct_absorption_at_1_per_μm_eV": 1.99, "onset_above_band_gap_eV": 0.02, "onset_of_direct_absorption_at_10_per_μm_eV": 2.13, "direct_absorption_at_589_nm_per_μm": 8.3, "efficiency_of_an_ideal_solar_cell_0.5_μm_thick_by_direct_absorption_percent": 22.8}, "structure": {"cell": {"a": 4.8, "c": 9.802}, "sites": [["Ce", "2a", 0, 0, 0], ["Cr", "2a", 0, 0, 0.3284], ["Zr", "2a", 0, 0, 0.6616], ["O", "4c", 0.1794, 0.1794, 0.4862], ["O", "4c", 0.1962, 0.1962, 0.1839], ["O", "4c", 0.2203, 0.2203, 0.8183]], "relaxed_in": "r²SCAN+U (U = 1 eV on Ce and 1 eV on Cr)", "starting_structure": "a calculated one from the Alexandria database"}, "ground_state": {"method": "r²SCAN+U", "program": "dft", "energy_above_hull_meV_per_atom": 199, "magnetic_order": "ferromagnetic"}, "notes_on_the_results": {"notes": ["Every transition is moved up by 1.22 eV, which makes the least direct gap 1.97 eV, as in HSE06. That is also its band gap.", "The transition across r²SCAN+U's least direct gap, at Γ, is forbidden or nearly so: its Kane energy 2|p|²/m is under 0.01 eV. No transition at that point up to 3.0 eV higher has a mean Kane energy of 1 eV.", "Some polarisation reaches 1 per μm at 1.98 eV, and at 2.06 eV all of them do, a spread of 0.09 eV. By axis, it is first reached at 1.98 eV across c and 2.06 eV along c.", "Up to 9 eV, the mean ε₂, smoothed by 0.1 eV, has peaks of 2.6 at 2.7 eV, 4.9 at 5.0 eV, 5.1 at 6.3 eV and 6.1 at 7.6 eV.", "Light of 589 nm lies above the direct gap, so the index there is the real part of a complex one, which we haven't tested and which can change fast with the wavelength. The mean index doesn't rise from 656 nm to 486, where it is 2.73 and 2.56, so it has no Abbe number.", "Sunlight (AM1.5G) offers 15.3 mA/cm² above the band gap of 1.97 eV, of which a film 500 nm thick on a mirror, with no reflection at its front, absorbs 14.9. With only the radiative loss of a perfect absorber with that gap, a film's efficiency would be 22.8%. That is as uncertain as the absorption near the edge.", "The shift exceeds the gap that it corrects, so the strength of the absorption near the edge is uncertain. Where that absorption is strong, the index is uncertain too, even at long wavelengths. In a magnet one shift for all transitions is crude, and those within an ion's own shell, which colour many such crystals, are missing. r²SCAN+U misplaces the f levels of Ce, so the transitions from or to them are unreliable.", "The remaining notes are on the crystal's structure and ground state.", "In our tests on oxides of tetravalent or pentavalent Cr, so narrow a gap in r²SCAN with a U was typically a quarter of HSE06's. So it may be several times too narrow, though the only one that we could set against measurement was too wide."]}, "run_times": {"this_property": ["HSE06 single point with band energies (18 atoms, 75 k-points, bands at 8 k-points, spin-polarised): 9.0 min on 16 vCPUs (Intel Xeon).", "r²SCAN+U single point with independent-particle optics, 2 runs (18 atoms, 196 k-points, spin-polarised): 48 s (1 k-point for the optics, 67 empty bands) and 4.1 min (95 empty bands, k·p interpolation between the k-points) on 16 vCPUs.", "Together these used 3.7 vCPU-hours."]}}